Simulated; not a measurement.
{"formula": "Li2NiO2", "space_group": "Immm", "property": "phonon spectrum", "method": {"name": "harmonic phonons by finite displacements in r²SCAN+U", "program": "The DFT code for the forces and phonopy 4.13 for the interpolation, with our own scripts for the force constants and sums", "known_error": "In our tests of r²SCAN on insulators without moments, the highest optical frequency at Γ, without any longitudinal shift, was typically 1.3% from the measured one (91 crystals) and the entropy at 298 K 1.2% (62), with nine in ten within about 6 and 4%, but one soft polar mode was 30% too low."}, "notes": ["The force constants are from frozen waves at 21 distinct wavevectors, on a superlattice that is at least 16 Å across.", "The LO–TO splitting is from Born charges and ε∞ found by perturbation theory with r²SCAN+U.", "The optical frequencies at Γ are without the shift of the longitudinal modes.", "The sums over the modes are given whether or not the crystal survives to each temperature, and leave out anharmonicity and thermal expansion.", "An instability between the calculated wavevectors could be missed, as could a weak one to a uniform strain.", "The Debye temperature is that of a Debye spectrum with the same mean frequency, and can lie far from the usual one, which rests on the sound waves.", "The dispersion's lines are in the reciprocal axes of the conventional cell, and run from Γ up to the wave that doubles the primitive cell. A point with * is interpolated, which is least sure for the lowest branches, and can make a real mode imaginary. At ζ = 0 the longitudinal modes have their shift for that direction.", "Wavevectors q are in the reciprocal axes of the conventional cell.", "The remaining notes are on the crystal's structure and ground state.", "A real form can lie above another if it is made at high pressure or temperature. DFT can also misrank two forms, as r²SCAN puts rutile above anatase, and hcp Co above bcc.", "In a compound of low-spin Fe, Co or Ni without moments, the gap in r²SCAN+U can be too wide as well as too narrow."], "structure": {"cell": {"a": 2.769, "b": 3.738, "c": 8.918}, "sites": [["Li", "4i", 0, 0, 0.2995], ["Ni", "2a", 0, 0, 0], ["O", "4j", 0.5, 0, 0.1423]], "relaxed_in": "r²SCAN+U (U = 2.4 eV on Ni)", "starting_structure": "a measured one from the Crystallography Open Database"}, "values": {"has_imaginary_modes": false, "highest_frequency_cm-1": 741, "optical_frequencies_at_gamma_cm-1": [289, 292, 312, 371, 393, 432, 526, 530, 565, 581, 621, 636], "highest_longitudinal_frequency_at_gamma_cm-1": 741, "frequencies_at_zone_boundary_cm-1": {"q = (0, 0, 1)": [91, 137, 157, 189, 253, 375, 381, 396, 425, 507, 511, 587, 625, 679, 722], "q = (0, 1/2, 1/2)": [102, 112, 176, 301, 318, 330, 378, 382, 417, 516, 550, 576, 597, 642, 650], "q = (1/2, 1/2, 0)": [181, 293, 303, 326, 376, 392, 394, 397, 422, 490, 558, 580, 588, 603, 624], "q = (1/2, 0, 1/2)": [193, 226, 286, 295, 322, 327, 405, 483, 484, 494, 552, 556, 565, 612, 644]}, "dispersion_cm-1": {"(ζ, 0, 0)": {"ζ = 0": [0, 0, 0, 292, 312, 322, 371, 393, 432, 526, 530, 581, 621, 636, 741], "ζ = 1/4*": [101, 170, 261, 265, 317, 347, 371, 414, 450, 532, 537, 563, 602, 609, 715], "ζ = 1/2*": [190, 229, 286, 294, 320, 327, 407, 482, 486, 493, 555, 566, 566, 593, 651], "ζ = 3/4*": [160, 191, 195, 255, 330, 348, 392, 414, 458, 529, 531, 563, 600, 612, 659], "ζ = 1": [91, 137, 157, 189, 253, 375, 381, 396, 425, 507, 511, 587, 625, 679, 722]}, "(0, ζ, 0)": {"ζ = 0": [0, 0, 0, 289, 300, 312, 371, 393, 432, 526, 565, 581, 621, 636, 636], "ζ = 1/4*": [61, 68, 116, 300, 322, 333, 356, 382, 422, 521, 570, 587, 611, 627, 633], "ζ = 1/2*": [113, 123, 146, 318, 326, 331, 360, 386, 417, 515, 546, 576, 598, 643, 651], "ζ = 3/4*": [132, 149, 153, 235, 273, 363, 368, 369, 450, 513, 524, 581, 586, 671, 699], "ζ = 1": [91, 137, 157, 189, 253, 375, 381, 396, 425, 507, 511, 587, 625, 679, 722]}, "(0, 0, ζ)": {"ζ = 0": [0, 0, 0, 289, 292, 312, 371, 393, 492, 526, 530, 565, 621, 636, 738], "ζ = 1/4*": [23, 46, 66, 258, 286, 342, 372, 391, 482, 519, 526, 571, 623, 643, 735], "ζ = 1/2*": [48, 89, 127, 216, 275, 371, 373, 386, 460, 511, 518, 580, 625, 658, 729], "ζ = 3/4*": [75, 123, 172, 177, 261, 375, 382, 390, 436, 507, 513, 585, 625, 673, 724], "ζ = 1": [91, 137, 157, 189, 253, 375, 381, 396, 425, 507, 511, 587, 625, 679, 722]}}, "density_of_states": {"bin_width_cm-1": 40, "percent_of_modes": [0, 1, 2, 4, 6, 3, 5, 8, 9, 12, 8, 3, 3, 11, 13, 6, 5, 2, 0]}, "mean_frequency_cm-1": 418, "mean_frequency_by_element_cm-1": {"Li": 436, "Ni": 278, "O": 470}, "debye_temperature_of_the_mean_frequency_K": 801, "widest_gap_cm-1": 0, "zero_point_energy_meV_per_atom": 77.7, "vibrational_free_energy_meV_per_atom": {"50 K": 78, "100 K": 77, "200 K": 72, "298 K": 61, "600 K": -8, "1000 K": -153}, "vibrational_entropy_J_per_K_mol_atoms": {"50 K": 0.4, "100 K": 2.1, "200 K": 8.0, "298 K": 14.1, "600 K": 28.5, "1000 K": 40.5}, "isochoric_heat_capacity_J_per_K_mol_atoms": {"50 K": 1.1, "100 K": 4.6, "200 K": 12.8, "298 K": 17.7, "600 K": 22.7, "1000 K": 24.1}, "isochoric_specific_heat_at_298_K_J_per_g_K": 0.847, "mean_on_site_force_constant_N_per_m": {"Li": 83, "Ni": 354, "O": 232}, "rms_displacement_along_one_axis_at_298_K_Å": {"Li": 0.1, "Ni": 0.066, "O": 0.076}, "rms_displacement_along_one_axis_at_0_K_Å": {"Li": 0.078, "Ni": 0.038, "O": 0.053}, "rms_displacement_by_axis_at_298_K_Å": {"Li": {"a": 0.099, "b": 0.094, "c": 0.105}, "Ni": {"a": 0.054, "b": 0.079, "c": 0.062}, "O": {"a": 0.065, "b": 0.09, "c": 0.069}}}, "ground_state": {"method": "r²SCAN+U", "program": "dft", "energy_above_hull_meV_per_atom": 56, "magnetic_order": "none"}, "notes_on_the_results": {"notes": ["The zone's boundary is listed only where a wave doubles the cell. The softest mode there has 72% of its kinetic energy on O and 28% on Li, and moves the atoms mostly along b.", "The spectrum has no gap wider than 6 cm⁻¹.", "The remaining notes are on the crystal's structure and ground state.", "The crystal lies 56 meV per atom above another structure of this formula, one from the Materials Project in space group P-3m1."]}, "run_times": {"this_property": ["r²SCAN+U single point, 27 runs: from 7 s (5 atoms, 576 k-points) to 24 s (10 atoms, 288 k-points) on 4 vCPUs (AMD EPYC), summing to 8.3 min.", "r²SCAN+U single point, 80 runs: from 7 s (15 atoms, 192 k-points) to 34 s (30 atoms, 96 k-points) on 16 vCPUs, summing to 21 min.", "r²SCAN+U DFPT permittivity and Born charges with their ground state (5 atoms, 320 k-points, further k-points of its own for the field's response): 26 s on 4 vCPUs (AMD EPYC).", "phonopy, phonon spectrum and thermal properties from given force constants (5 atoms): 4 s on 4 vCPUs (AMD EPYC).", "phonopy, phonon density of states from given force constants (5 atoms): 3 s on 4 vCPUs (AMD EPYC).", "phonopy, phonon dispersion from given force constants (5 atoms): 1 s on 4 vCPUs (AMD EPYC).", "Together these used 6.3 vCPU-hours."]}}